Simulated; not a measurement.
{"formula": "ScRuIrSi", "space_group": "F-43m", "property": "Mössbauer parameters", "of": {"nucleus": "99Ru"}, "method": {"name": "r²SCAN", "program": "dft", "known_error": "In our tests its isomer shifts missed 11 measured ones by 0.06 mm/s on average, of a range of 1.9."}, "notes": ["The parameters are for atoms at rest. Velocities are for the γ ray of 89.4 keV.", "The isomer shift is against Ru metal, from the density at the nucleus by a straight line that is fitted to the measured shifts of 11 sites. Four of those are complex ions, which we calculated in salts of our own choice.", "The values leave out spin–orbit coupling."], "caution": "The crystal's structure or ground state is in some doubt; see the notes after the results.", "values": {"sites": {"Ru": {"isomer_shift_mm_per_s": -0.57, "quadrupole_coupling_mm_per_s": 0}}}, "structure": {"cell": {"a": 6.095}, "sites": [["Sc", "4a", 0, 0, 0], ["Ru", "4c", 0.25, 0.25, 0.25], ["Ir", "4d", 0.75, 0.75, 0.75], ["Si", "4b", 0.5, 0.5, 0.5]], "relaxed_in": "r²SCAN", "starting_structure": "a calculated one from the Alexandria database"}, "ground_state": {"method": "r²SCAN", "program": "dft", "energy_above_hull_meV_per_atom": 43, "magnetic_order": "none"}, "notes_on_the_results": {"notes": ["By Löwdin's projections, Ru's d orbitals hold 7.56 electrons. These counts move charge from anions to cations, so they compare only between sites with like neighbours, and to about 0.03 electron.", "The remaining notes are on the crystal's structure and ground state.", "The ground state's bands, in r²SCAN, touch or overlap only slightly, and that functional can close a real gap."]}, "run_times": {"this_property": ["r²SCAN single point with electric field gradients, 2 runs (4 atoms): 16 s (19×19×19 k-mesh) and 24 s (26×26×26 k-mesh) on 4 vCPUs (AMD EPYC).", "r²SCAN single point (4 atoms, 16×16×16 k-mesh): 14 s on 4 vCPUs (AMD EPYC).", "Together these used 3.6 vCPU-minutes."]}}